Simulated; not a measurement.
{"formula": "PbZnIn2O6", "space_group": "R3", "property": "Bader charges", "method": {"name": "r²SCAN, with Bader's analysis of the density", "program": "our DFT code", "known_error": "In our tests on over 100 crystals, our DFT code's and VASP's mean charges of an element differed by 0.01 e in the median, and by about 0.3 e at most, in perchlorates, where our DFT code's match a calculation with all the electrons."}, "notes": ["A Bader charge is not an oxidation state: in a salt it's usually smaller, and in an alloy it also counts how the atoms share the space.", "Our own script averages the atoms' charges, and gives any maximum of the density on a bond between two like atoms of a non-metal or metalloid to those atoms.", "The values leave out spin–orbit coupling.", "The remaining notes are on the crystal's structure and ground state.", "The gap of an oxide of Zn, Cd, In or tetravalent Sn in r²SCAN is often half the real one."], "values": {"mean_charges_e": {"Pb": 2.07, "Zn": 1.37, "In": 1.96, "O": -1.23}, "mean_basin_volumes_Å3": {"Pb": 14.1, "Zn": 9.6, "In": 12.0, "O": 13.0}}, "structure": {"cell": {"a": 5.476, "c": 14.501}, "sites": [["Pb", "3a", 0, 0, 0], ["Zn", "3a", 0, 0, 0.4944], ["In", "3a", 0, 0, 0.2128], ["In", "3a", 0, 0, 0.7146], ["O", "9b", 0.0071, 0.7027, 0.1079], ["O", "9b", 0.0396, 0.3725, 0.2734]], "relaxed_in": "r²SCAN", "starting_structure": "a calculated one from the Alexandria database"}, "ground_state": {"method": "r²SCAN", "program": "our DFT code", "energy_above_hull_meV_per_atom": 33, "magnetic_order": "none"}, "run_times": {"this_property": ["Our DFT code, r²SCAN single point with Bader charges (10 atoms, 7×7×7 k-mesh): 24 s on 4 vCPUs (Intel Xeon)."]}}